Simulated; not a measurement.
{"formula": "K3U2ZrS6", "space_group": "C2/m", "property": "relaxed structure and formation energy", "method": {"name": "r²SCAN+rVV10", "program": "dft", "known_error": "On compounds of Pa to Cm in our tests, with or without rVV10, it missed over 50 measured formation enthalpies by 0.07 to 0.08 eV per atom and 147 volumes by 2.2% on average. Its competing phases and elements may have used any of our builds. Put on one zero, their energies agreed within 0.13 meV per atom in nine of ten, but about one magnetic run in fifty ended in another state."}, "notes": ["A learned potential took the relaxation's first steps, and DFT finished it. No distortion of lower symmetry was looked for, except any that an order of spins or orbitals brings, so the crystal may be unstable against one.", "The values with spin–orbit coupling rest on a further run, with no atom moved and the spins started along c. All the others leave it out. With Pa to Cm we haven't tested the coupling's effect on the formation energy against measurement, and it can differ much between functionals and between programs.", "The hull is built from a list of measured and predicted phases of these elements, in the same method. Most of those were relaxed by a learned potential and then loosely by DFT, which in a few left the potential's cell as it was.", "In our tests the cohesive energies of 22 transition metals missed by 0.4 eV per atom on average, and a compound carries its elements' errors in proportion.", "In our tests the cohesive energies of Th to Cm missed by up to 1 eV per atom.", "The states at the Fermi level are averaged over about 0.1 eV.", "A label such as K1 counts that element's sites, in the structure's order.", "The formation energy is relative to bcc K, α-U, ω-Zr (lower in r²SCAN+rVV10 than its usual form) and orthorhombic S₈.", "Our list of phases has no other structure of this formula, so none was compared.", "A partly filled 5f shell has several states in r²SCAN, and a calculation can end in one that is up to 0.1 eV per atom above the lowest, with another gap and another ranking of the magnetic orders. In our tests, r²SCAN's volumes for metals with moments on uranium ran from 4% too small to 7% too large.", "The moments on uranium are the spins alone, without the orbital moment, which opposes the spin and is usually as large or larger. The real moments on uranium, and their order, may be quite different, and in many such metals they vanish.", "Uranium has no stable isotope, so this crystal is radioactive.", "DFT can miss strong correlation in the 5f bands of uranium, so the real states at the Fermi level may be quite different.", "r²SCAN+rVV10 can give a metal moments that are too large, or that the real one lacks, and can choose the wrong order."], "caution": "Some of these results are doubtful; see the notes after them.", "structure": {"cell": {"a": 6.899, "b": 11.959, "c": 7.656, "beta": 107.52}, "sites": [["K", "2a", 0, 0, 0], ["K", "4g", 0, 0.3323, 0], ["U", "4h", 0, 0.1666, 0.5], ["Zr", "2d", 0, 0.5, 0.5], ["S", "4i", 0.2493, 0, 0.7056], ["S", "8j", 0.2283, 0.3403, 0.7055]], "relaxed_in": "r²SCAN+rVV10", "before_relaxation": {"source": "a calculated one from the Alexandria database", "space_group": "C2/m", "cell": {"a": 6.83, "b": 11.831, "c": 7.806, "beta": 106.97}, "sites": [["K", "2a", 0, 0, 0], ["K", "4g", 0, 0.3327, 0], ["U", "4h", 0, 0.1667, 0.5], ["Zr", "2d", 0, 0.5, 0.5], ["S", "4i", 0.245, 0, 0.7037], ["S", "8j", 0.2294, 0.3386, 0.7037]]}}, "values": {"formation_energy_eV_per_atom": -1.762, "energy_above_hull_meV_per_atom": 21, "cohesive_energy_eV_per_atom": 5.03, "band_gap_eV": 0.0, "states_at_fermi_level_per_eV_per_atom": 0.33, "unenhanced_sommerfeld_coefficient_mJ_per_K2_per_mol_of_atoms": 0.79, "density_g_per_cm3": 4.84, "volume_Å3_per_atom": 25.1, "magnetic_order": "antiferromagnetic", "kind_of_order_is_decided_in_this_method": false, "net_moment_μB_per_formula_unit": 0.0, "formation_energy_with_spin_orbit_eV_per_atom": -1.752, "band_gap_with_spin_orbit_eV": 0.0, "states_at_fermi_level_with_spin_orbit_per_eV_per_atom": 0.39, "dimensions_of_bonding": 3, "is_polar": false, "nearest_neighbours_Å": {"Zr–S": 2.67, "U–S": 2.79, "K–S": 3.11}, "neighbours": {"K1": "6 S (4 at 3.11 and 2 at 3.22 Å) [KS₆ octahedron, angles 76 to 104°]", "K2": "6 S (4 at 3.12 and 2 at 3.21 Å) [KS₆ octahedron, angles 75 to 102°]", "U": "6 S at 2.79 Å [US₆ octahedron, angles 84 to 94°]", "Zr": "6 S at 2.67 Å [ZrS₆ octahedron]", "S1": "1 Zr at 2.67 Å, 2 U at 2.79 Å and 3 K (2 at 3.12 and 1 at 3.22 Å)", "S2": "1 Zr at 2.67 Å, 2 U at 2.79 Å and 3 K (1 at 3.11, 1 at 3.12 and 1 at 3.21 Å)"}, "shortest_distances_of_other_pairs_Å": {"K–K": 3.97, "U–Zr": 3.98, "U–U": 3.98}, "lowest_mixture_of_other_formulas": [{"formula": "K2US3", "space_group": "C2/m", "share_of_atoms": 0.5, "formation_energy_eV_per_atom": -1.746, "structure_is_by_analogy": true}, {"formula": "KUS2", "space_group": "R-3m", "share_of_atoms": 0.333, "formation_energy_eV_per_atom": -1.777, "structure_is_from": "Alexandria"}, {"formula": "ZrS", "space_group": "P-6m2", "share_of_atoms": 0.167, "formation_energy_eV_per_atom": -1.906, "structure_is_by_analogy": true}], "energy_above_that_mixture_meV_per_atom": 21}, "notes_on_the_results": {"notes": ["Through its 6 S, U shares edges with 3 U and 3 Zr. Through its 6 S, Zr shares edges with 6 U. That count leaves out K.", "The magnetic order is undecided, since the lowest states are too close to rank with confidence."]}, "run_times": {"relaxation_and_ground_state": ["The learned potential PET-OMat, first guess at the structure, which DFT may not use (12 atoms): 9 s on 4 vCPUs (AMD EPYC).", "r²SCAN+rVV10 single point (12 atoms, 40 k-points, spin-polarised): 2.7 min on 4 vCPUs (Intel Xeon).", "r²SCAN+rVV10 single point, 13 runs (spin-polarised): from 58 s (12 atoms, 180 k-points, light settings) to 7.0 min (24 atoms, 80 k-points, light settings) on 16 vCPUs (Intel Xeon), summing to 33 min.", "r²SCAN+rVV10 relaxation, 5 runs (spin-polarised): from 5.7 min (12 atoms, 294 k-points, 5 steps) to 19 min (24 atoms, 180 k-points, 5 steps) on 16 vCPUs (Intel Xeon), summing to 57 min.", "r²SCAN+rVV10 single point, 6 runs (light settings): from 7 s (12 atoms, 180 k-points) to 3.4 min (48 atoms, 48 k-points, spin-polarised) on 16 vCPUs, summing to 5.6 min.", "r²SCAN+rVV10 single point with band energies (24 atoms, 180 k-points, bands at 117 k-points, spin-polarised): 2.5 min on 16 vCPUs (Intel Xeon).", "r²SCAN+rVV10 single point with density of states (24 atoms, 45 k-points, 360-point k-mesh for the density of states, spin-polarised): 2.2 min on 16 vCPUs (Intel Xeon).", "r²SCAN+rVV10+SOC single point with density of states (24 atoms, 45 k-points, 360-point k-mesh for the density of states): 44 min on 16 vCPUs (Intel Xeon).", "Together these used 38 vCPU-hours."]}}